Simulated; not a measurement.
{"reaction": "[WO₂(OH)₂(H₂O)₂] + C₂H₄O₂ ⇌ [WO₂(C₂H₃O₂)(OH)(H₂O)₂] + H₂O", "what": "Exchange of hydroxide, oxide or water for C₂H₄O₂, to give W(VI) with 1 × acetate, at a net charge of 0", "ligand": {"name": "acetate", "as_a_neutral_molecule": "C₂H₄O₂", "SMILES_without_its_movable_protons,_and_with_its_donors_numbered": "[O-:1]C(C)=[O:2]"}, "about": "An equilibrium in water at 25 °C and infinite dilution, of the sort that decides what wet etches, cleans and polishes dissolve and keep in solution. A complex here has one central atom, and is given in its lowest form found, with whatever number of bound waters that has. Ions and ligands are crossed to fill series, so many of these species would really precipitate, polymerise or react further, or form too slowly to be seen, and none of that is considered.", "series": ["Exchange of hydroxide, oxide or water for C₂H₄O₂, to give M(VI) with 1 × acetate, at a net charge of 0", "Exchange of hydroxide, oxide or water for L, with a charge of 0, to give W(VI) with 1 × L, at a net charge of 0", "Exchange of hydroxide, oxide or water for C₂H₄O₂, to give W(VI) with n × acetate, at a net charge of 0", "Exchange of hydroxide, oxide or water for C₂H₄O₂, to give W(VI) with 1 × acetate, at a net charge of q"], "method": {"solvent": "There are two models of the water, both inside a continuum. The fuller one gives each solute 12 explicit outer waters, beyond any that are bound to its centre. The other has no outer waters. The continuum has no hydrogen bonds, and hydrates small or highly charged ions too weakly, so without outer waters a reaction that neutralises charge is often too favourable by many powers of ten.", "structures": "The learned potential OrbMol-v2, with a cheap continuum and corrections from DFT, searched the number of bound waters, the donors, the protons' places, the shape and the conformation. The lowest forms were then relaxed in B3LYP-D4 by PySCF, in C-PCM water with SMD's radii, with def2-SVP on H to F, def2-TZVP on heavier atoms (less the main groups' f functions), and diffuse functions on N, chalcogens and halogens. They were ranked by their free energy in ωB97M-V, the main method, less 8 kJ/mol for each bound water, which is our estimate of its gain from outer waters. The lowest was given outer waters, as were any close second and any likely form with one or two more bound waters, which may last only among outer ones. The lowest of those was then taken, by that method and the potential's vibrations, or by DFT's own where those were in doubt. It's used in every method. The model with no outer waters uses the form from which that cluster was begun, which needn't be its own lowest. Except under its clusters, a species is described below as it is with no outer waters.", "outer_waters": "The learned potential searched about 250 arrangements of the outer waters on that form, and B3LYP-D4 relaxed the whole of the likeliest cluster in which the solute keeps its protons and ligands. Its vibrations are from one-sided differences of DFT's forces, less the potential's estimate of their anharmonic error. A solute X has the chemical potential of X(H₂O)₁₂, less that of (H₂O)₁₂ at a twelfth of the liquid's concentration. One minimum so stands for the liquid's many arrangements. Bound waters may come off as it relaxes, which leaves more than 12 outer ones, and those further ones are subtracted at water's own chemical potential. The solute's conformation isn't searched again among the waters, so it may keep an inner hydrogen bond that they would really open. A free ligand, or an ion with only water's ligands, usually has the mean of two or three independent searches. Any CCSD(T) value with outer waters is ωB97M-V's, plus what CCSD(T) changes in the reaction without them, in which each proton is for this counted as H₃O⁺ less H₂O. There is none if a species has another form among the waters.", "free_energies": "All methods share the terms for nuclear motion: a rigid rotor with B3LYP-D4's unscaled harmonic vibrations, from differences of its forces, with Grimme's free-rotor entropy for modes under about 100 cm⁻¹. Small imaginary wavenumbers, which waters' nearly free turns often give, count as real. The terms include the spin's multiplicity and the symmetry number, which for a complex and its clusters is that of its donors on the nearest ideal polyhedron, halved if it's chiral and its ligand isn't. A linear complex has the whole molecule's, if that is larger. Other forms, conformers and orbital degeneracy aren't counted. Solutes are at 1 mol/L, and water is the pure liquid.", "stand_ins": "So it searched again, with a closed-shell element standing in for the centre, for the outer waters of [WO₂(OH)₂(H₂O)₂], and for the outer waters of [WO₂(C₂H₃O₂)(OH)(H₂O)₂]. DFT relaxed both results with the real element, and the second was taken if it was clearly lower or a new form.", "energies": "Final energies are single points by PySCF, in the def2-TZVPD basis with density fitting, in SMD's continuum of water at 25 °C, with SMD18's radii for Br and I and at least 2 Å for each metal. Elements past Kr have def2's scalar-relativistic core potentials, and there is no other relativity, no spin–orbit coupling and no counterpoise correction. The second continuum is C-PCM, with 1.2 times the van der Waals radii (1.32 Å for H, and at least 2.4 Å for metals) and no surface tensions. The values in a vacuum are on the same structures. There most ions with two or more negative charges don't bind their last electrons, which only the basis holds in. CCSD(T) is a composite estimate of its basis limit in a vacuum, with ωB97M-V's solvation energy added: Hartree–Fock in quadruple zeta, MP2's correlation extrapolated from triple and quadruple zeta (both by PySCF), and Psi4's DLPNO-CCSD(T) less its local MP2 in triple zeta, with its normal cut-offs, but for a tight one on pairs and looser ones on triples. The bases are jun-cc-pV(n+d)Z for H, B to F and Al to Cl, cc-pwCVnZ for the d block, and aug-cc-pwCVnZ less its highest diffuse shell for the heavier p block, with core potentials from Cu on. The d block's outer cores and the heavier p block's d shells are correlated, and other cores are frozen. On 14 small reactions of ours, the local approximation was 0.014 eV (0.6% of their mean size) from canonical CCSD(T) on average, and at most 0.04 eV (3%), and bound every complex a little too weakly. The local approximation can err more for a metal's oxo ions than for other species. On seven such reactions it was within 0.04 eV of canonical CCSD(T) for four, and off by 1.0, 2.2 and 2.3 powers of ten for the rest, the last being for HMnO₄'s pKa with no outer waters, which it puts at −2.0 against the canonical −4.3 (about 50% off).", "water": "With outer waters, a water molecule's chemical potential is the step from (H₂O)₁₂ to (H₂O)₁₃, by the means of about 16 searches of each. Without them, it's that of one molecule in the continuum, at 55.34 mol/L.", "properties": "Charges, spins and Wiberg's bond orders are of ωB97M-V's orbitals in SMD, in intrinsic atomic orbitals that are built on the free atoms' Hartree–Fock orbitals. The frontier levels are that calculation's too, where the lowest empty one is often a diffuse state, and the dipole is about the centre of mass.", "tests": "Of 464 species that were searched again with twice the starts, 13 came out over 14 kJ/mol lower with outer waters, which is 2.5 powers of ten in a constant, and 13 as much higher. The largest fall was 25 kJ/mol. Of 925 searches of outer waters on ions that had several, 1 ended over 25 kJ/mol above their middle one, or the lower of two. Such a stray is left out, but wouldn't be noticed in a complex with a ligand, which nearly always has only one. In 189 reactions with no outer waters, ωB97M-V/def2-QZVPPD was 2.9 kJ/mol from the main method on average (4.2% of their free energies' mean size). In 189 reactions with no outer waters, ωB97M-V by Psi4 was 0.9 kJ/mol from the main method on average (1.3% of their free energies' mean size).", "runs": "The runs below include those on rival forms, whose warnings needn't apply to the forms that are used."}, "results": [{"model": "with 12 outer waters", "equation": "[WO₂(OH)₂(H₂O)₂] + C₂H₄O₂ ⇌ [WO₂(C₂H₃O₂)(OH)(H₂O)₂] + H₂O", "known_error": "We found too few measured constants of this sort to check it. As a rough guide, this is the check of our binding constants. Against 553 binding constants that were measured, or follow from measured constants, ωB97M-V's values with 12 outer waters were 2.5 powers of ten off on average (50% of their mean size), with a mean error of +1.8.", "scatter": "Independent searches of one solute's outer waters scatter by about 6 kJ/mol, which here is a standard deviation of about 1.3 in the value.", "log₁₀ K of exchange": {"ωB97M-V": 1.6, "PBE0-D3(BJ)": 1.5, "r²SCAN-D4": 1.2, "CCSD(T)": 1.8}, "agreement": "The 4 methods agree in sign, and span 0.6, or 38% of ωB97M-V's value. They share the structures and the model of the water, whose errors aren't in that spread."}, {"model": "with no outer waters", "equation": "[WO₂(OH)₂(H₂O)₂] + C₂H₄O₂ ⇌ [WO₂(C₂H₃O₂)(OH)(H₂O)₂] + H₂O", "known_error": "We found too few measured constants of this sort to check it. As a rough guide, this is the check of our binding constants. Against 553 binding constants that were measured, or follow from measured constants, ωB97M-V's values with no outer waters were 9.3 powers of ten off on average (185% of their mean size), with a mean error of +9.3.", "log₁₀ K of exchange": {"ωB97M-V": -0.9, "PBE0-D3(BJ)": -0.4, "r²SCAN-D4": -0.5, "LC-ωPBE-D3(BJ)": -0.6, "CCSD(T)": -0.7}, "agreement": "The 5 methods agree in sign, and span 0.5. They share the structures and the model of the water, whose errors aren't in that spread.", "in_another_continuum": {"ωB97M-V in C-PCM": -0.6}}], "free_energy's_parts_kJ_per_mol": {"ωB97M-V energy in a vacuum": -57.1, "ωB97M-V SMD solvation": 40.4, "B3LYP-D4 nuclear motion, with spin and symmetry": 22.1, "total with no outer waters": 5.4, "ωB97M-V change to the model with outer waters": -14.4, "total with 12 outer waters": -9.1}, "species": [{"species": "[WO₂(OH)₂(H₂O)₂]", "spin": "singlet", "coordination_number": 6, "shape": "distorted octahedral", "opposite_each_other": ["H₂O and O", "H₂O and O"], "bonds_to_the_centre": [{"donor": "O", "B3LYP-D4_lengths_Å": [1.736, 1.736], "ωB97M-V_bond_orders": [1.66, 1.66]}, {"donor": "OH", "B3LYP-D4_lengths_Å": [1.942, 1.942], "ωB97M-V_bond_orders": [0.75, 0.75]}, {"donor": "H₂O", "B3LYP-D4_lengths_Å": [2.368, 2.371], "ωB97M-V_bond_orders": [0.2, 0.2]}], "ωB97M-V_charges_e": {"W": 2.06, "O, on average": -0.73, "OH, on average": -0.44, "H₂O, on average": 0.14}, "most_positive_proton": {"on": "O", "ωB97M-V_charge_e": 0.435, "B3LYP-D4_bond_length_Å": 0.972}, "ωB97M-V_levels_eV": {"highest filled": -10.735, "lowest empty": 0.649}, "ωB97M-V_dipole_D": 15.81, "ωB97M-V_SMD_solvation_energy_kJ_per_mol": -199.1, "CCSD_T1_diagnostic": 0.0209, "B3LYP-D4_zero_point_energy_kJ_per_mol": 213.3, "symmetry_number": 2, "searched": {"relaxations by the learned potential": 264, "constitutions ranked by DFT": 16, "forms that DFT began to relax": 6}, "other_forms": [{"form": "[WO₂(OH)₂(H₂O)]", "spin": "singlet", "shape": "trigonal bipyramidal", "donors": {"O": 2, "OH": 2, "H₂O": 1}, "free_energy_above_it_with_no_outer_waters_kJ_per_mol": {"ωB97M-V": 1.0, "PBE0-D3(BJ)": -3.0, "r²SCAN-D4": 3.3, "LC-ωPBE-D3(BJ)": -0.4}}, {"form": "[WO₂(OH)₂]", "spin": "singlet", "shape": "tetrahedral", "donors": {"O": 2, "OH": 2}, "free_energy_above_it_with_no_outer_waters_kJ_per_mol": {"ωB97M-V": 2.8, "PBE0-D3(BJ)": -4.5, "r²SCAN-D4": 8.2, "LC-ωPBE-D3(BJ)": -1.0}}], "its_clusters_with_outer_waters": [{"hydrogen_bonds_given_to_the_outer_waters": 6, "hydrogen_bonds_taken_from_them": 5, "ωB97M-V_charge_on_them_e": 0.2, "B3LYP-D4_bonds_to_the_centre_Å": {"O": [1.749, 1.761], "OH": [1.928, 1.93], "H₂O": [2.247, 2.318]}, "ωB97M-V_chemical_potential_less_that_with_no_outer_waters_kJ_per_mol": -12.8}, {"hydrogen_bonds_given_to_the_outer_waters": 4, "hydrogen_bonds_taken_from_them": 5, "ωB97M-V_charge_on_them_e": 0.04, "B3LYP-D4_bonds_to_the_centre_Å": {"O": [1.741, 1.744], "OH": [1.932, 1.949], "H₂O": [2.291, 2.396]}, "ωB97M-V_chemical_potential_less_that_with_no_outer_waters_kJ_per_mol": 10.9}, {"hydrogen_bonds_given_to_the_outer_waters": 6, "hydrogen_bonds_taken_from_them": 6, "ωB97M-V_charge_on_them_e": 0.17, "B3LYP-D4_bonds_to_the_centre_Å": {"O": [1.741, 1.758], "OH": [1.93, 1.941], "H₂O": [2.297, 2.316]}, "ωB97M-V_chemical_potential_less_that_with_no_outer_waters_kJ_per_mol": -12.2}]}, {"species": "C₂H₄O₂", "spin": "singlet", "the_ligands'_movable_protons_are_on": {"carboxyl O": 1}, "most_positive_proton": {"on": "O", "ωB97M-V_charge_e": 0.427, "B3LYP-D4_bond_length_Å": 0.976}, "ωB97M-V_most_negative_donor's_charge_e": -0.61, "ωB97M-V_levels_eV": {"highest filled": -10.77, "lowest empty": 0.988}, "ωB97M-V_dipole_D": 2.73, "ωB97M-V_SMD_solvation_energy_kJ_per_mol": -27.4, "CCSD_T1_diagnostic": 0.0145, "B3LYP-D4_zero_point_energy_kJ_per_mol": 159.4, "symmetry_number": 1, "searched": {"relaxations by the learned potential": 132, "constitutions ranked by DFT": 1, "forms that DFT began to relax": 3}, "its_clusters_with_outer_waters": [{"hydrogen_bonds_given_to_the_outer_waters": 1, "hydrogen_bonds_taken_from_them": 2, "ωB97M-V_charge_on_them_e": 0.03, "ωB97M-V_chemical_potential_less_that_with_no_outer_waters_kJ_per_mol": 9.3}, {"hydrogen_bonds_given_to_the_outer_waters": 1, "hydrogen_bonds_taken_from_them": 3, "ωB97M-V_charge_on_them_e": -0.03, "ωB97M-V_chemical_potential_less_that_with_no_outer_waters_kJ_per_mol": 13.1}, {"hydrogen_bonds_given_to_the_outer_waters": 1, "hydrogen_bonds_taken_from_them": 2, "ωB97M-V_charge_on_them_e": 0.03, "ωB97M-V_chemical_potential_less_that_with_no_outer_waters_kJ_per_mol": 9.5}]}, {"species": "[WO₂(C₂H₃O₂)(OH)(H₂O)₂]", "spin": "singlet", "coordination_number": 6, "shape": "distorted octahedral", "opposite_each_other": ["H₂O and O", "H₂O and O", "OH and carboxyl O of C₂H₃O₂"], "bonds_to_the_centre": [{"donor": "carboxyl O of C₂H₃O₂", "B3LYP-D4_lengths_Å": [2.023], "ωB97M-V_bond_orders": [0.53]}, {"donor": "O", "B3LYP-D4_lengths_Å": [1.731, 1.733], "ωB97M-V_bond_orders": [1.69, 1.69]}, {"donor": "OH", "B3LYP-D4_lengths_Å": [1.916], "ωB97M-V_bond_orders": [0.82]}, {"donor": "H₂O", "B3LYP-D4_lengths_Å": [2.292, 2.343], "ωB97M-V_bond_orders": [0.25, 0.21]}], "ωB97M-V_charges_e": {"W": 2.05, "C₂H₃O₂": -0.49, "OH": -0.39, "O, on average": -0.7, "H₂O, on average": 0.11}, "most_positive_proton": {"on": "O", "ωB97M-V_charge_e": 0.438, "B3LYP-D4_bond_length_Å": 0.972}, "ωB97M-V_levels_eV": {"highest filled": -10.842, "lowest empty": 0.579}, "ωB97M-V_dipole_D": 11.78, "ωB97M-V_SMD_solvation_energy_kJ_per_mol": -155.4, "CCSD_T1_diagnostic": 0.0202, "B3LYP-D4_zero_point_energy_kJ_per_mol": 315.9, "symmetry_number": 1, "searched": {"relaxations by the learned potential": 528, "constitutions ranked by DFT": 54, "forms that DFT began to relax": 14}, "other_forms": [{"form": "[WO₂(C₂H₄O₂)(OH)₂(H₂O)]", "spin": "singlet", "shape": "octahedral", "donors": {"carboxyl O of C₂H₄O₂": 1, "OH": 2, "O": 2, "H₂O": 1}, "the_ligands'_movable_protons_are_on": {"carboxyl O": 1}, "free_energy_above_it_with_no_outer_waters_kJ_per_mol": {"ωB97M-V": -5.0, "PBE0-D3(BJ)": -5.4, "r²SCAN-D4": -7.2, "LC-ωPBE-D3(BJ)": -4.7}}, {"form": "[WO₂(C₂H₃O₂)(OH)(H₂O)]", "spin": "singlet", "shape": "octahedral", "donors": {"carboxyl O of C₂H₃O₂": 2, "O": 2, "OH": 1, "H₂O": 1}, "free_energy_above_it_with_no_outer_waters_kJ_per_mol": {"ωB97M-V": -6.4, "PBE0-D3(BJ)": -2.3, "r²SCAN-D4": -0.7, "LC-ωPBE-D3(BJ)": -6.0}}], "B3LYP-D4_harmonic_wavenumbers_cm⁻¹": "26 51 78 93 139 151 166 193 197 205 238 251 279 289 308 314 338 351 412 458 539 606 618 631 651 674 748 898 933 969 1012 1031 1046 1314 1383 1406 1418 1591 1598 1646 3048 3095 3130 3175 3741 3776 3783 3815", "B3LYP-D4_atoms_Å": "W 0.000 0.000 0.000; O -0.065 -1.671 -1.139; C 0.405 -2.891 -1.196; C 0.130 -3.606 -2.486; O 1.023 -3.414 -0.260; H 0.568 -3.031 -3.317; H 0.547 -4.620 -2.468; H -0.958 -3.645 -2.653; O -0.242 0.976 1.631; O -1.070 0.943 -0.984; O 0.922 -1.487 1.480; O 1.590 0.482 -0.485; O -1.879 -1.155 0.792; H 0.390 0.835 2.355; H -1.791 -2.121 0.843; H -2.179 -0.870 1.672; H 1.059 -2.347 0.982; H 0.371 -1.697 2.251", "forms_compared_with_outer_waters": {"about": "Each is from its own search, and as DFT left it. Their free energies are by ωB97M-V and B3LYP-D4's vibrations, since the learned potential's were in doubt here.", "forms": [{"form": "[WO₂(C₂H₃O₂)(OH)(H₂O)₂]", "spin": "singlet", "shape": "octahedral", "donors": {"carboxyl O of C₂H₃O₂": 1, "OH": 1, "O": 2, "H₂O": 2}, "free_energy_kJ_per_mol": 0}, {"form": "[WO₂(C₂H₄O₂)(OH)₂(H₂O)]", "spin": "singlet", "shape": "octahedral", "donors": {"carboxyl O of C₂H₄O₂": 1, "OH": 2, "O": 2, "H₂O": 1}, "the_ligands'_movable_protons_are_on": {"carboxyl O": 1}, "free_energy_kJ_per_mol": 12}]}, "its_clusters_with_outer_waters": [{"hydrogen_bonds_given_to_the_outer_waters": 4, "hydrogen_bonds_taken_from_them": 5, "ωB97M-V_charge_on_them_e": 0.14, "B3LYP-D4_bonds_to_the_centre_Å": {"carboxyl O of C₂H₃O₂": [2.054], "O": [1.744, 1.756], "OH": [1.884], "H₂O": [2.206, 2.249]}, "ωB97M-V_chemical_potential_less_that_with_no_outer_waters_kJ_per_mol": -17.5}], "the_first_cluster's_B3LYP-D4_atoms_Å": "W 0.000 0.000 0.000; O -0.591 -1.566 -1.189; C -0.363 -2.837 -1.331; C -1.059 -3.486 -2.492; O 0.393 -3.473 -0.576; H -0.583 -3.133 -3.421; H -0.978 -4.578 -2.434; H -2.113 -3.175 -2.520; O 0.285 0.956 1.598; O -0.887 1.224 -0.870; O 0.772 -1.677 1.284; O 1.586 0.030 -0.754; O -1.876 -0.702 0.924; H 0.790 0.608 2.412; H -2.198 -1.646 0.814; H -2.081 -0.438 1.863; H 0.728 -2.511 0.749; H 0.305 -1.827 2.154; O -0.413 -2.006 3.658; H -1.142 -1.352 3.669; H -0.832 -2.882 3.486; O -2.781 -3.171 0.727; H -3.743 -3.186 0.842; H -2.416 -3.650 1.511; O 3.846 -1.285 0.175; H 3.633 -2.230 0.136; H 3.038 -0.837 -0.164; O -2.802 2.564 2.774; H -3.062 2.447 1.830; H -1.919 2.997 2.716; O 4.009 -0.529 2.815; H 4.411 -1.269 3.295; H 3.961 -0.831 1.872; O -2.432 -0.006 3.442; H -2.554 0.974 3.278; H -3.302 -0.332 3.717; O 0.170 -5.676 1.074; H 0.223 -5.001 0.362; H -0.246 -6.448 0.661; O -1.486 -4.396 2.808; H -0.868 -4.936 2.248; H -1.946 -5.025 3.384; O -3.347 2.222 0.062; H -4.003 1.523 -0.081; H -2.509 1.854 -0.295; O 1.534 0.139 3.718; H 2.438 -0.146 3.420; H 1.061 -0.686 3.933; O 2.228 -1.400 -3.114; H 2.968 -1.965 -2.847; H 2.001 -0.901 -2.302; O -0.252 3.559 2.284; H 0.013 2.655 1.993; H 0.316 3.751 3.045"}], "run_times": ["a search by a learned potential (OrbMol-v2, with a cheap continuum), with single points by B3LYP-D4 in C-PCM water in PySCF, 4 runs (3 to 21 atoms): 18 to 375 s each on 8 vCPUs (AMD EPYC, Intel Xeon).", "relaxation of the likeliest forms by B3LYP-D4 in C-PCM water, in PySCF, 4 runs (13 to 18 atoms): 126 to 547 s each on 8 vCPUs (AMD EPYC, Intel Xeon).", "a search by a learned potential (OrbMol-v2, with a cheap continuum), with single points and forces by B3LYP-D4 in C-PCM water in PySCF, 3 runs (16 to 21 atoms): 152 to 642 s each on 8 vCPUs (AMD EPYC, Intel Xeon).", "relaxation of the likeliest forms by B3LYP-D4 in C-PCM water, in PySCF, 2 runs (3 to 8 atoms): 17 to 38 s each on 4 vCPUs (AMD EPYC).", "vibrations by B3LYP-D4 in C-PCM water, in PySCF, 4 runs (3 to 10 atoms): 5 to 236 s each on 4 vCPUs (AMD EPYC).", "def2-TZVPD single points in PySCF, in four functionals in SMD water, and in ωB97M-V also in C-PCM and a vacuum, 16 runs (3 to 18 atoms): 11 to 667 s each on 4 vCPUs (AMD EPYC, Intel Xeon).", "vibrations by B3LYP-D4 in C-PCM water, in PySCF, 4 runs (13 to 18 atoms): 212 to 359 s each on 16 vCPUs (AMD EPYC, Intel Xeon).", "a search for forms with more bound waters by a learned potential (OrbMol-v2, with a cheap continuum), with single points by B3LYP-D4 in C-PCM water in PySCF, 2 runs (16 to 21 atoms): 46 to 77 s each on 8 vCPUs (AMD EPYC).", "a search of outer waters by a learned potential (OrbMol-v2, with a cheap continuum), 8 runs (44 to 54 atoms): 580 to 1,649 s each on 32 vCPUs (AMD EPYC, Intel Xeon).", "relaxation with outer waters by B3LYP-D4 in C-PCM water, in PySCF, 13 runs (44 to 54 atoms): 288 to 2,214 s each on 16 vCPUs (AMD EPYC).", "a search of outer waters by a learned potential (OrbMol-v2, with a cheap continuum), with a closed-shell stand-in for the centre, 5 runs (49 to 54 atoms): 1,414 to 1,605 s each on 32 vCPUs (AMD EPYC).", "vibrations with outer waters by B3LYP-D4 in C-PCM water, in PySCF, 13 runs (44 to 54 atoms): 1,165 to 3,933 s each on 32 vCPUs (AMD EPYC, Intel Xeon).", "def2-TZVPD single points in PySCF, in three functionals in SMD water, 3 runs (49 atoms): 853 to 1,209 s each on 16 vCPUs (AMD EPYC, Intel Xeon).", "def2-TZVPD single points in PySCF, in three functionals in SMD water, 3 runs (44 atoms): 1,020 to 1,484 s each on 8 vCPUs (AMD EPYC, Intel Xeon).", "def2-TZVPD single points in PySCF, in three functionals in SMD water, 2 runs (54 atoms): 717 to 852 s each on 32 vCPUs (AMD EPYC, Intel Xeon)."]}